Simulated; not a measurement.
{"formula": "Hf4ZnAlC2", "space_group": "P-6m2", "property": "plasma frequency and Fermi velocity", "method": {"name": "r²SCAN", "program": "The DFT code and BoltzTraP2 26.3.1", "known_error": "In our tests on 28 metals, its plasma frequencies missed the measured ones by 13% in the median and were mostly too high, most of all in the magnets Fe and FeSn, at 1.7 and 2.6 times the measured."}, "notes": ["BoltzTraP2 interpolated the bands from 320 irreducible k-points. The sums over the Fermi surface are at 300 K, without spin–orbit coupling. The plasma frequency is Drude's, unscreened. All electrons are taken to have one mean free path λ, which isn't calculated. Correlations that make electrons heavier are left out."], "structure": {"cell": {"a": 3.26, "c": 14.278}, "sites": [["Hf", "2g", 0, 0, 0.3365], ["Hf", "2h", "1/3", "2/3", 0.1604], ["Zn", "1a", 0, 0, 0], ["Al", "1d", "1/3", "2/3", 0.5], ["C", "2i", "2/3", "1/3", 0.2483]], "relaxed_in": "r²SCAN", "starting_structure": "a calculated one from the Open Quantum Materials Database"}, "values": {"plasma_frequency_eV": 4.19, "rms_fermi_velocity_1e5_m_per_s": 5.33, "resistivity_times_mean_free_path_1e-16_ohm_m2": 15.9, "lowest_plasma_frequency_eV": 1.87, "highest_plasma_frequency_eV": 4.96, "resistivity_times_mean_free_path_along_best_axis_1e-16_ohm_m2": 11.6, "resistivity_times_mean_free_path_along_worst_axis_1e-16_ohm_m2": 61.7}, "ground_state": {"method": "r²SCAN", "program": "dft", "energy_above_hull_meV_per_atom": 68, "magnetic_order": "none"}, "notes_on_the_results": {"notes": ["The plasma frequency is 4.96 eV in the ab plane and 1.87 along c, with a root mean square of 4.19. On their own k-mesh, these sums have 0.39 states per eV and atom at the Fermi level.", "The resistivity times λ is 11.6 × 10⁻¹⁶ Ω m² in the ab plane and 61.7 along c, with a harmonic mean of 15.9."]}, "run_times": {"this_property": ["r²SCAN single point with band energies, 2 runs (8 atoms, 432 k-points): 24 s (bands at 72 k-points) and 28 s (bands at 132 k-points) on 4 vCPUs (AMD EPYC).", "r²SCAN single point with band energies, 3 runs (8 atoms, 432 k-points, bands at 320 k-points): 16 to 21 s each on 16 vCPUs (AMD EPYC), summing to 55 s.", "BoltzTraP2, band interpolation and Boltzmann transport, 3 runs (8 atoms, 5 bands): from 4 s (72 irreducible k-points) to 6 s (320 irreducible k-points) on 4 vCPUs (AMD EPYC), summing to 15 s.", "Together these used 19 vCPU-minutes."]}}